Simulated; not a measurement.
{"title": "HF breaking the Si–Ge back bond of (*Ge)(*GeH)(*Si)SiH, on Si₀.₅Ge₀.₅(100)-(2×1), with one H on each dimer atom, at site 2", "sort": "cleavage of a back bond", "process": "chemical etching, by neutral molecules or atoms in a vacuum, with no ions, light or solvent", "equation": "(*Ge)(*GeH)(*Si)SiH + HF(g) → (*GeH)(*Si)SiHF + *GeH", "notation": "A star marks an atom that is bound to the rest of the solid, a dot a dangling bond, and (g) one molecule or atom in the gas.", "surface": "Si₀.₅Ge₀.₅(100)-(2×1), with one H on each dimer atom.", "molecules": ["HF, hydrogen fluoride"], "series": [{"series": "A molecule breaks one of a surface atom's bonds (the proton's relay: none; the surface: Si₀.₅Ge₀.₅(100)-(2×1), with one H on each dimer atom; the site: 2; the bond: to *Ge (a back bond); the atom's end groups: H; the atom's bonds to the solid: 3)", "what_changes": "the etchant", "here": "HF"}, {"series": "A molecule breaks one of a surface atom's bonds (the etchant: HF; the proton's relay: none; the surface: Si₀.₅Ge₀.₅(100)-(2×1), with one H on each dimer atom; the site: 2; the atom's end groups: H; the atom's bonds to the solid: 3; the kind of bond: one to the solid)", "what_changes": "the bond", "here": "to *Ge (a back bond)"}, {"series": "A molecule breaks one of a surface atom's bonds (the etchant: HF; the proton's relay: none; the surface: Si₀.₅Ge₀.₅(100)-(2×1), with one H on each dimer atom; the site: 2; the bond: to *Ge (a back bond); the atom's bonds to the solid: 3)", "what_changes": "the atom's end groups", "here": "H"}, {"series": "A molecule breaks one of a surface atom's bonds (the etchant: HF; the proton's relay: none; the atom's end groups: H; the atom's bonds to the solid: 3; the kind of bond: one to the solid)", "what_changes": "the surface and its site, and where an atom has unlike bonds the one that breaks", "here": "Si₀.₅Ge₀.₅(100)-(2×1), with one H on each dimer atom; site 2; (*Ge)(*GeH)(*Si)SiH; bond to *Ge (a back bond)"}], "method": {"slab": "The slab was cut from the bulk crystal, with 7 atomic layers and an H-capped back. The lowest 2 layers and their H are held. For this record DFT relaxed all but the 32 held atoms of the slab's 80 (Ge₂₈Si₂₈H₂₄), in a periodic cell of 11.07 by 11.07 Å at 90° (1.22 nm²) that is 25 Å high. The cell's sides and the held atoms' places were set beforehand, with our DFT code, another plane-wave PAW code.", "dft": "Plane-wave PAW DFT in VASP 6.6.1, with a cutoff of 500 eV, a 2×2 mesh of k-points shifted from Γ by 0.5 and 0.5 of a step, Gaussian smearing of 0.01 eV and a dipole correction. Each gas is one molecule in a box, at the same cutoff. The PAW datasets are VASP's F_GW_new, Ge_GW, Ge_d, H_GW and Si, whose projectors are applied in real space on slabs. Of an element's two, the one with the d shell as valence is for its atoms in the bonds that the search named, those that leave, those bound to N, O or F before the step, and a gas's. Structures were converged on r²SCAN+rVV10's own forces, to 0.03 eV/Å unless a doubt says otherwise, by our optimiser, in which a learned potential only chooses the next point. A few later relaxations took BFGS steps instead. Each energy is then a single point from a fresh start, with its total moment held at a whole number. Where a closed shell on a slab had orbitals that polarise easily, or a narrow gap, a start with opposed moments was tried too, and a triplet if that won, if the gap was narrow or, in r²SCAN+rVV10, if one atom had filled and empty levels close together. A molecule with a small gap was tried at other total moments. Other methods began from r²SCAN+rVV10's moments, and on a slab kept an open shell's total. The lowest state is given, and that search can miss a lower one. The values in HSE06-D3(BJ), rev-vdW-DF2 and RPBE are such single points on r²SCAN+rVV10's structures, and not those methods' own minima or saddles. RPBE has no dispersion term, so can put a state that dispersion binds, as it does a large adsorbed molecule, far too high. The values on a finer k-mesh are single points on the same structures. Short launches in RPBE start each run, seed its spins, and print the charges of r²SCAN+rVV10's orbitals, which they then hold still. Their energies and forces, of which VASP can warn, aren't used. HSE06's exact exchange is on VASP's coarser grid (PRECFOCK = Fast), which by an estimate puts about 1% of such cases off by 0.02 to 0.05 eV, or over 10% of a small value.", "search": "Paths were searched with the potential PET-MAD (PET-MAD-S 1.6, learned from r²SCAN without spin), with D3(BJ) added. From 1 choice of reacting atoms it relaxed 100 poses with the bonds half made, tried to climb from 6 of them to saddles, and drove the bonds from 10 other starts, and found 16 paths, repeats included. 2 of the lowest paths were then tried in DFT. The record gives one that runs downhill from the gas if there is one, and otherwise the lowest, preferring those without side reactions. Each saddle has a negative curvature in DFT, and was followed down on both sides. A lower path, or another reaction altogether, may exist. Any barrier between the gas and the path's start wasn't searched for in DFT. Beside those counts, a second search from 27 new starts, with another learned potential, offered DFT one further path. The path that is given came from it. The lowest product was also sought by a second search, from new starts.", "clusters": "A value “on a cluster” is the slab's in HSE06-D3(BJ), plus the named method's less HSE06-D3(BJ)'s on H17FGe6Si3, which is cut from each structure around the reacting atoms, with H on its 12 cut bonds. A gas is its own cluster. Those runs are PySCF's, all-electron and scalar-relativistic (X2C), with density fitting and no counterpoise correction. The functionals are in x2c-TZVPPall with added diffuse functions, and the VV10 and rVV10 terms are evaluated on densities that were converged without them. Whatever the cluster leaves out, such as most of a molecule's binding by dispersion, stays the hybrid's. As a test of the cut, the change from r²SCAN+rVV10 to HSE06-D3(BJ) in the barrier differs by 0.01 eV between cluster and slab, or 1% of that value. In six steps of deposition, ωB97M-V's values on a cluster lay a mean 0.07 eV (6%) from its values on the whole slab in our DFT code, mostly binding more, and 0.19 eV (25%) for one adsorption.", "zero_point_terms": "They are harmonic, from the vibrations of 12 atoms at and around the reacting bonds, with all the others held. DFT's are from central differences of 0.03 Å, which soften the turning of an X–H, so that a free H₂'s or HF's reads up to about 200i cm⁻¹. "}, "known_errors": ["Where 17 saddles from the same search were set against experiments, mostly for small molecules on silicon and metals, r²SCAN+rVV10's energy from the gas was off by 0.38 eV on average (70% of their mean size), and too low in 16. Against seven measured activation energies of eliminations from silanes, halodisilanes and germanes in the gas, r²SCAN+rVV10 with zero-point terms was off by 0.18 eV on average (8%), and missed our mark on the changes between like reactions (0.28 eV off, or about 100% of their mean size). On those molecules ωB97M-V (7%) and CCSD(T) (5%) met our marks. The highest step of one atom's removal didn't predict the measured activation energies of eight whole etches of Si and SiO₂, and missed our mark. Three of those, all by halogens or their atoms, had a stage for which no path to a stable product was found, and the other five were off by 0.8 eV on average (about 80%). These checks, and any counts of repeated searches, are from calculations in our DFT code, another code. The quickest 26 of 28 steps that were searched afresh in both codes had the same sort of outcome, though in one a search found only a part of the path. Their r²SCAN+rVV10 barriers and other energies differed by a mean 0.018 eV (under 2%), and by at most 0.05 eV but for two reaction energies (0.13 and 0.28 eV), whose searches probably found different products. The other 2 weren't compared.", "In a random 44 steps with a whole barrier, a harder search from another seed moved that by a mean 0.04 eV (3%), and lowered no highest saddle by over 0.05 eV, but in two it found only a barrier 0.3 or 0.5 eV (5 or 48%) higher. Of eight with a partial or stray path, it lowered one by 1.05 eV (75% of those barriers' mean). Of 11 with no barrier, it gave a saddle in one. ", "Energies are electronic ones, extrapolated to no smearing, with no zero-point, thermal or entropy terms and no spin–orbit coupling. They hold for this slab and coverage, and the slab's size wasn't varied for this case."], "doubts": ["The alloy is one random arrangement, with each layer half Ge and every dimer Si–Ge, whereas Ge gathers at a real face."], "reacting_bonds": {"mechanism_searched": "The reacting Si atom gains F, and the Ge atom from which it parts gains H.", "site_and_mechanism": "directly", "bonds_to_form": ["Si49–F81", "Ge41–H82"], "bonds_to_break": ["F81–H82", "Si49–Ge41"]}, "outcome": "One saddle was found on the path.", "values": [{"quantity": "barrier", "definition": "The energy of the saddle less that of the path's start.", "eV": {"r²SCAN+rVV10": 1.54, "HSE06-D3(BJ)": 1.68, "rev-vdW-DF2": 1.43, "RPBE": 1.55, "ωB97M-V on a cluster": 1.73, "r²SCAN+rVV10 on a finer k-mesh": 1.54}, "agreement": "The slab's 3 methods with dispersion span 0.25 eV, or 16% of r²SCAN+rVV10's value.", "zero_point_term_to_add_eV": {"r²SCAN+rVV10": -0.1}}, {"quantity": "saddle's energy from the gas", "definition": "The energy of the saddle less that of the reactants apart. It's negative where the saddle lies below the gas's level.", "eV": {"r²SCAN+rVV10": 1.3, "HSE06-D3(BJ)": 1.48, "rev-vdW-DF2": 1.22, "RPBE": 1.56, "ωB97M-V on a cluster": 1.53, "r²SCAN+rVV10 on a finer k-mesh": 1.3}, "agreement": "The slab's 3 methods with dispersion agree on the sign, and span 0.26 eV, or 20% of r²SCAN+rVV10's value. RPBE, without dispersion, has the same sign as r²SCAN+rVV10.", "zero_point_term_to_add_eV": {"r²SCAN+rVV10": -0.06}}, {"quantity": "reverse barrier", "definition": "The energy of the saddle less that of the path's end.", "eV": {"r²SCAN+rVV10": 1.67, "HSE06-D3(BJ)": 1.69, "rev-vdW-DF2": 1.48, "RPBE": 1.5, "ωB97M-V on a cluster": 1.92, "r²SCAN+rVV10 on a finer k-mesh": 1.67}, "agreement": "The slab's 3 methods with dispersion span 0.21 eV, or 13% of r²SCAN+rVV10's value.", "zero_point_term_to_add_eV": {"r²SCAN+rVV10": -0.08}}, {"quantity": "adsorption energy", "definition": "The energy of the path's start less that of the reactants apart. It's negative where the gas binds, before it reacts. Only places near the reacting sites were searched.", "eV": {"r²SCAN+rVV10": -0.23, "HSE06-D3(BJ)": -0.2, "rev-vdW-DF2": -0.2, "RPBE": 0.01, "ωB97M-V on a cluster": -0.19, "r²SCAN+rVV10 on a finer k-mesh": -0.23}, "agreement": "The slab's 3 methods with dispersion agree on the sign, and span 0.03 eV, or 13% of r²SCAN+rVV10's value.", "zero_point_term_to_add_eV": {"r²SCAN+rVV10": 0.04}}, {"quantity": "reaction energy", "definition": "The energy of the path's end less that of the reactants apart. It's negative where the step releases energy. The product is the minimum in which this path ends, and may not be the lowest.", "eV": {"r²SCAN+rVV10": -0.37, "HSE06-D3(BJ)": -0.21, "rev-vdW-DF2": -0.26, "RPBE": 0.06, "ωB97M-V on a cluster": -0.38, "r²SCAN+rVV10 on a finer k-mesh": -0.37}, "agreement": "The slab's 3 methods with dispersion agree on the sign, and span 0.16 eV, or 43% of r²SCAN+rVV10's value. RPBE, without dispersion, has the opposite sign to r²SCAN+rVV10.", "zero_point_term_to_add_eV": {"r²SCAN+rVV10": 0.02}}, {"quantity": "reaction energy to the lowest product found", "definition": "The same equation's energy, to the lowest product found, which was built from another form of it by exchanging the places of unlike groups on one or two atoms, and relaxed by DFT. No path to that product was calculated. This case's series take this value. Its route or site: directly. In it Ge41 is bonded to H82, Ge36, Ge33 and Ge56; Si49 is bonded to H73, F81, Si42 and Ge52; F81 is bonded to Si49; H82 is bonded to Ge41.", "eV": {"r²SCAN+rVV10": -0.49, "HSE06-D3(BJ)": -0.31, "rev-vdW-DF2": -0.38, "RPBE": -0.03, "r²SCAN+rVV10 on a finer k-mesh": -0.49}, "agreement": "The slab's 3 methods with dispersion agree on the sign, and span 0.18 eV, or 37% of r²SCAN+rVV10's value."}], "rate_constants": {"about": "log₁₀ of rates in s⁻¹ over one saddle at one site, by harmonic transition-state theory. Each takes its method's energies, and r²SCAN+rVV10's quantum vibrations of the atoms that the zero-point terms cover, with those under 50 cm⁻¹ raised to that. The spread is that of the methods with dispersion. It isn't the whole error, since tunnelling, other paths, anharmonic motion and the other atoms' entropy are left out. None is given where a barrier is too low for the theory, or from a molecule that the method binds by under 3kT. They haven't been checked against measurements, and aren't rates of growth or etching.", "tables": [{"of": "From the gas over the saddle. It's for a free site and an ideal gas at 1 Torr, and holds while adsorbed molecules mostly desorb again. None is given where they would mostly fill the site.", "rates": [{"celsius": 25, "log10_per_second": {"r²SCAN+rVV10": -17.6, "HSE06-D3(BJ)": -20.7, "rev-vdW-DF2": -16.3, "RPBE": -22.0, "ωB97M-V on a cluster": -21.6}, "spread_in_decades": 5.3}, {"celsius": 250, "log10_per_second": {"r²SCAN+rVV10": -8.7, "HSE06-D3(BJ)": -10.4, "rev-vdW-DF2": -7.9, "RPBE": -11.2, "ωB97M-V on a cluster": -10.9}, "spread_in_decades": 3.0}, {"celsius": 600, "log10_per_second": {"r²SCAN+rVV10": -3.8, "HSE06-D3(BJ)": -4.9, "rev-vdW-DF2": -3.4, "RPBE": -5.3, "ωB97M-V on a cluster": -5.2}, "spread_in_decades": 1.8}]}, {"of": "From the path's start over the saddle. The molecule can desorb instead, so this doesn't rank gases by how readily they react.", "rates": [{"celsius": 25, "log10_per_second": {"r²SCAN+rVV10": -12.2, "HSE06-D3(BJ)": -14.5, "rev-vdW-DF2": -10.3, "RPBE": null, "ωB97M-V on a cluster": -15.4}, "spread_in_decades": 5.1}, {"celsius": 250, "log10_per_second": {"r²SCAN+rVV10": -1.8, "HSE06-D3(BJ)": -3.2, "rev-vdW-DF2": -0.7, "RPBE": null, "ωB97M-V on a cluster": -3.6}, "spread_in_decades": 2.9}]}, {"of": "Backwards from the path's end over the saddle.", "rates": [{"celsius": 25, "log10_per_second": {"r²SCAN+rVV10": -14.2, "HSE06-D3(BJ)": -14.5, "rev-vdW-DF2": -11.0, "RPBE": -11.3, "ωB97M-V on a cluster": -18.3}, "spread_in_decades": 7.3}, {"celsius": 250, "log10_per_second": {"r²SCAN+rVV10": -2.5, "HSE06-D3(BJ)": -2.6, "rev-vdW-DF2": -0.6, "RPBE": -0.8, "ωB97M-V on a cluster": -4.8}, "spread_in_decades": 4.2}, {"celsius": 600, "log10_per_second": {"r²SCAN+rVV10": 3.8, "HSE06-D3(BJ)": 3.7, "rev-vdW-DF2": 4.9, "RPBE": 4.8, "ωB97M-V on a cluster": 2.4}, "spread_in_decades": 2.5}]}]}, "states": {"about": "All of these are r²SCAN+rVV10's, unless a key names another method. An atom's number is its place in the cell, and a bonded neighbour is any atom within about 1.3 times the sum of the covalent radii, which at a saddle can be a mere contact. Energies count from the surface before the step, with any arriving gas far away. An imaginary wavenumber is from DFT's curvature along a direction that the optimiser's model gave, so its size is roughly a lower limit. Stiff vibrations are the harmonic ones above 1300 cm⁻¹, of the atoms around the reacting bonds alone. A slab's gap and edges are those of the whole thin slab at its k-points, surface states and underside included, so they aren't the material's own. Those points omit Γ, so they can overstate even the slab's gap, and serve only to compare states. Where a molecule has no bound empty level, its LUMO is a state of its box. The dipole is the whole cell's, and is positive where its positive end is on top. Bader's charges are left out where their basins were doubtful, and on a slab with covalent bonds between like atoms, where their signs can mislead. Hirshfeld's are on another scale, and are usually several times smaller. ", "in_order": [{"state": "the surface before the step", "is": "a minimum", "lengths_Å": {"Si49–Ge41": 2.4}, "stiff_vibrations_per_cm": [2077, 2083, 2156], "bonded_neighbours_Å": {"Ge41": "Si49 2.40, Ge36 2.43, Ge56 2.45, Ge33 2.45", "Si49": "H73 1.49, Si42 2.36, Ge41 2.40, Ge52 2.45"}, "hirshfeld_charges_e": {"Ge41": -0.01, "Si49": 0.08}, "gap_eV": {"r²SCAN+rVV10": 1.68, "HSE06-D3(BJ)": 2.07}, "band_edges_from_the_vacuum_eV": {"r²SCAN+rVV10": {"highest_filled": -5.06, "lowest_empty": -3.38}, "HSE06-D3(BJ)": {"highest_filled": -5.26, "lowest_empty": -3.19}}, "dipole_e_Å": 0.01}, {"state": "the arriving gas", "is": "a molecule of HF", "lengths_Å": {"F81–H82": 0.92}, "stiff_vibrations_per_cm": [4055], "bonded_neighbours_Å": {"F81": "H82 0.92", "H82": "F81 0.92"}, "hirshfeld_charges_e": {"F81": -0.22, "H82": 0.22}, "homo_lumo_gap_eV": {"r²SCAN+rVV10": 9.72, "HSE06-D3(BJ)": 10.73}}, {"state": "the path's start", "is": "a minimum", "energy_eV": -0.23, "lengths_Å": {"Si49–F81": 3.8, "Ge41–H82": 3.11, "F81–H82": 0.93, "Si49–Ge41": 2.39}, "stiff_vibrations_per_cm": [1978, 2079, 2166, 3783], "bonded_neighbours_Å": {"Ge41": "Si49 2.39, Ge36 2.43, Ge56 2.45, Ge33 2.45", "Si49": "H73 1.49, Si42 2.36, Ge41 2.39, Ge52 2.45", "F81": "H82 0.93", "H82": "F81 0.93"}, "hirshfeld_charges_e": {"Ge41": -0.01, "Si49": 0.08, "F81": -0.18, "H82": 0.15}, "gap_eV": {"r²SCAN+rVV10": 1.68, "HSE06-D3(BJ)": 2.07}, "dipole_e_Å": -0.04}, {"state": "the saddle", "is": "a saddle", "energy_eV": 1.3, "lengths_Å": {"Si49–F81": 1.94, "Ge41–H82": 1.86, "F81–H82": 1.11, "Si49–Ge41": 2.84}, "angles_deg": {"H82–F81–Si49": 80, "Ge41–Si49–F81": 73, "F81–H82–Ge41": 160, "Si49–Ge41–H82": 46}, "imaginary_wavenumber_per_cm": 639, "stiff_vibrations_per_cm": [1417, 2070, 2080, 2107], "bonded_neighbours_Å": {"Ge41": "H82 1.86, Ge36 2.43, Ge56 2.45, Ge33 2.46, Si49 2.84", "Si49": "H73 1.50, F81 1.94, Si42 2.35, Ge52 2.47, Ge41 2.84", "F81": "H82 1.11, Si49 1.94", "H82": "F81 1.11, Ge41 1.86"}, "hirshfeld_charges_e": {"Ge41": -0.03, "Si49": 0.16, "F81": -0.11, "H82": 0.06}, "gap_eV": {"r²SCAN+rVV10": 1.62, "HSE06-D3(BJ)": 2.01}, "dipole_e_Å": -0.06}, {"state": "the path's end", "is": "a minimum", "energy_eV": -0.37, "lengths_Å": {"Si49–F81": 1.61, "Ge41–H82": 1.53, "F81–H82": 2.22, "Si49–Ge41": 3.66}, "stiff_vibrations_per_cm": [2071, 2088, 2103, 2142], "bonded_neighbours_Å": {"Ge41": "H82 1.53, Ge33 2.41, Ge36 2.41, Ge56 2.43", "Si49": "H73 1.49, F81 1.61, Si42 2.41, Ge52 2.42", "F81": "Si49 1.61", "H82": "Ge41 1.53"}, "hirshfeld_charges_e": {"Ge41": 0.04, "Si49": 0.25, "F81": -0.19, "H82": -0.08}, "gap_eV": {"r²SCAN+rVV10": 1.76, "HSE06-D3(BJ)": 2.16}, "dipole_e_Å": -0.11}]}, "structures": {"about": "Positions in Å of the reacting groups and the atoms that hold them, with the vacuum along +z. The minima and saddles are r²SCAN+rVV10's. The slab is periodic in its plane, so two bonded atoms may be printed a cell apart.", "the path's start": "Ge33 2.72 5.50 12.63; Ge36 5.54 2.77 12.36; Ge41 4.23 4.09 13.94; Si42 6.98 6.84 13.86; Si49 6.06 5.08 15.13; Ge52 7.77 3.32 15.17; Ge56 3.27 2.17 15.11; H73 5.71 5.49 16.52; F81 2.59 5.25 16.66; H82 2.71 4.33 16.65", "the saddle": "Ge33 2.72 5.46 12.61; Ge36 5.56 2.81 12.41; Ge41 4.23 4.08 14.00; Si42 7.03 6.86 13.84; Si49 6.39 5.25 15.43; Ge52 7.81 3.25 15.20; Ge56 3.25 2.15 15.14; H73 7.00 5.70 16.72; F81 4.75 5.82 16.30; H82 4.33 5.24 15.46", "the path's end": "Ge33 2.64 5.49 12.53; Ge36 5.55 2.79 12.36; Ge41 4.07 4.03 13.81; Si42 7.05 6.83 14.00; Si49 6.85 5.28 15.84; Ge52 7.95 3.20 15.26; Ge56 3.24 2.19 15.15; H73 7.82 5.82 16.84; F81 5.51 5.17 16.72; H82 4.94 5.04 14.58"}, "run_times": ["search for the step's paths with the learned potential PET-MAD and D3(BJ) (82 atoms): 596 s on 16 vCPUs (AMD EPYC).", "starts for a second search with the learned potential PET-MAD and D3(BJ) (82 atoms): 202 s on 8 vCPUs (AMD EPYC).", "searches for saddles and their ends with a learned potential, and not DFT (82 atoms): 24 s on one shared H100.", "single points on a second search's paths with the learned potential PET-MAD and D3(BJ) (82 atoms): 27 s on 4 vCPUs (Intel Xeon).", "search for the lowest product with the learned potential PET-MAD and D3(BJ) (82 atoms): 183 s on 16 vCPUs (AMD EPYC).", "first guesses at the step's saddles with the learned potential PET-MAD and D3(BJ) (82 atoms): 243 s on 16 vCPUs (AMD EPYC).", "relaxations with a learned potential, and not DFT (82 atoms): 51 s on one shared H100.", "checks of the proposed structures with the learned potential PET-MAD and D3(BJ) (82 atoms): 13 s on 8 vCPUs (Intel Xeon).", "single points of a molecule or a capped cluster in HSE06-D3(BJ), ωB97M-V, r²SCAN+rVV10, in a triple-zeta basis, in PySCF, 4 runs (25 to 27 atoms): 330 to 407 s each on 16 vCPUs (AMD EPYC).", "single points of a molecule or a capped cluster in HSE06-D3(BJ), ωB97M-V, r²SCAN+rVV10, in a triple-zeta basis, in PySCF (2 atoms): 10 s on 8 vCPUs (AMD EPYC)."]}